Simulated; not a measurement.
{"material": "amorphous Si₂₈Se₇₂", "family": "infrared chalcogenide glasses", "design": {"base": "Se", "second": "Si", "second_percent": 28, "third": null, "third_percent": 0, "fourth": null, "fourth_percent": 0}, "nominal_atomic_percent": {"Se": 72.0, "Si": 28.0}, "method": "One cell of this glass, which learned potentials quenched from the melt and DFT then relaxed. One cell's values scatter about the glass's. The melts were cooled under a load, which was chosen to bring six trial glasses near their measured densities. So fast a quench leaves more disorder than a real glass has, and the composition may really crystallise or unmix. VASP then calculated the cells in r²SCAN+rVV10 at one k-point, without spin. A cell counts as relaxed if no force is over 0.15 eV/Å. A learned potential proposes how the ions follow a strain or a field, and directions in which it slides are pinned. That can leave one cell's modulus a fifth too high. The moduli are Voigt's averages, an upper bound. Neighbours are counted within 0.4 Å of the sum of their covalent radii but not across four-membered rings, and their means are over the atoms. The mean bond length averages each kind of bond's median. The formation energy is from the elements' crystals and molecules, whose runs had their own cutoff and k-meshes, with no correction. The electrons' responses are plain r²SCAN's. The spectrum is of independent electrons on a finer mesh, with the empty bands raised by HSE06's shift. Tauc's line is fitted where α is 100,000 to 400,000 per cm. The index is at 1550 nm, from that spectrum alone. The index leaves out the defects' absorption, below the Tauc gap or under 0.25 eV in r²SCAN. A nearly gapless cell's index can be a fifth from the others'.", "check_against_measurements": {"summary": "Against measurements on chalcogenide films and glasses, this method's mean error, and its root-mean-square error in a change, were: density 3% low and 4% (32 cases, and 1 with no value); Young's modulus 14% low and 20% (32 cases); index 7% high and 11% (18 cases); dielectric constant κ 4% high and 24% (8 cases, and 2 with no value); Tauc gap 22% low and 29% (27 cases). Over amorphous materials of all sorts, they were 1% high and 2% for 50 bond lengths, and 1% high and 13% for 53 coordination numbers. Between like materials the Tauc gap did no better than predicting no change. There were too few cases to judge dielectric constant κ. No formation energy or thermal conductivity was compared.", "properties": {"density": {"bar": "met", "least_change_taken_as_resolved": "10%"}, "Young's modulus": {"bar": "missed, with an error in a change of 20%, against a bar of 13% and 44% for predicting no change", "least_change_taken_as_resolved": "22%"}, "refractive index": {"bar": "missed, with an error in a change of 11%, against a bar of 3.5% and 22% for predicting no change", "least_change_taken_as_resolved": "13%"}, "mean bond length": {"bar": "missed, with an error in a change of 2.7% among films, against a bar of 2% and 22% for predicting no change", "least_change_taken_as_resolved": "4%"}, "mean coordination number": {"bar": "missed, with an error in a change of 13% (15% among films), against a bar of 10% and 69% for predicting no change", "least_change_taken_as_resolved": "17%"}}, "failed": {"Tauc gap, between like materials": "an error in a change of 29%, against a bar of 9% and 24% for predicting no change"}}, "atoms_in_the_cell": {"Se": 72, "Si": 28}, "density_g_per_cm3": 3.427, "youngs_modulus_gpa": 11.781, "mean_coordination": 2.56, "mean_bond_length_angstrom": 2.302, "formation_energy_ev_per_atom": -0.331, "static_dielectric_constant": 5.797, "refractive_index": 2.135, "tauc_gap_ev": 2.325, "bulk_modulus_gpa": 8.91, "shear_modulus_gpa": 4.603, "electronic_dielectric_constant": 4.659, "hse06_gap_between_levels_at_gamma_ev": 2.278, "failures": [], "structure_from_the_learned_potential": {"cubic_cell_side_angstrom": 14.631, "positions_angstrom": {"Se": [[4.814, 12.995, 12.239], [2.076, 12.08, 6.624], [7.132, 2.736, 7.19], [14.515, 13.971, 12.62], [3.095, 1.405, 12.133], [1.316, 6.271, 10.64], [1.935, 14.524, 0.864], [14.508, 2.976, 4.227], [1.563, 4.642, 12.358], [12.295, 13.979, 9.542], [10.606, 1.475, 11.997], [3.907, 1.28, 0.894], [3.877, 3.965, 9.469], [10.594, 10.929, 2.112], [11.864, 9.951, 9.558], [11.607, 0.97, 5.451], [0.604, 4.56, 7.45], [0.08, 8.727, 7.622], [13.768, 2.753, 10.26], [7.147, 7.353, 4.35], [12.976, 10.361, 13.182], [3.789, 10.669, 9.598], [0.345, 11.474, 10.242], [2.315, 4.684, 1.42], [8.876, 7.897, 2.789], [4.175, 4.495, 4.914], [14.538, 13.538, 3.816], [0.353, 7.971, 1.115], [14.598, 6.517, 4.344], [9.854, 12.18, 12.586], [4.868, 0.39, 8.987], [11.716, 8.687, 5.81], [6.748, 11.032, 2.429], [9.183, 14.43, 2.435], [11.213, 5.222, 11.074], [7.552, 4.361, 10.044], [12.017, 3.969, 14.312], [8.631, 10.759, 5.36], [4.926, 0.443, 2.799], [14.266, 8.576, 12.195], [3.478, 7.401, 7.857], [0.244, 9.893, 4.025], [8.034, 12.29, 14.145], [6.978, 1.224, 12.168], [10.379, 2.314, 8.555], [3.099, 11.796, 2.948], [5.575, 13.067, 5.535], [10.92, 3.782, 3.083], [9.002, 1.506, 0.759], [3.921, 7.502, 2.686], [7.924, 5.31, 5.161], [5.11, 7.263, 10.943], [0.549, 0.735, 7.262], [1.492, 0.235, 9.35], [7.059, 1.966, 4.892], [6.054, 4.295, 1.979], [3.105, 0.755, 4.303], [4.809, 9.71, 5.341], [11.742, 4.789, 6.179], [5.13, 4.442, 13.035], [1.856, 11.063, 13.796], [9.536, 6.791, 8.309], [3.189, 7.727, 13.739], [9.665, 10.588, 9.008], [13.083, 12.066, 6.709], [11.359, 13.227, 14.119], [8.533, 7.882, 11.485], [7.133, 0.756, 8.371], [6.767, 9.336, 8.171], [8.572, 4.218, 13.621], [5.749, 11.624, 10.587], [12.654, 0.992, 1.783]], "Si": [[13.947, 4.734, 5.591], [2.035, 13.814, 3.046], [3.482, 3.595, 11.678], [0.219, 11.784, 5.289], [8.728, 10.139, 3.152], [14.103, 2.64, 7.989], [1.232, 8.858, 13.824], [11.855, 1.532, 10.096], [11.964, 2.646, 6.969], [12.756, 9.904, 7.459], [13.967, 8.382, 5.485], [5.015, 0.462, 11.286], [6.493, 11.152, 4.723], [11.058, 2.526, 1.198], [0.088, 11.693, 12.506], [4.094, 5.236, 2.751], [9.167, 5.956, 10.395], [3.745, 11.722, 5.132], [10.572, 3.68, 12.605], [9.711, 12.726, 1.011], [2.387, 6.954, 1.098], [3.455, 6.199, 9.785], [6.301, 3.997, 4.22], [14.421, 13.676, 10.351], [7.008, 3.52, 12.101], [12.419, 2.196, 3.714], [4.834, 8.688, 9.207], [8.598, 8.598, 9.32]]}}, "structure_relaxed_by_dft": {"cubic_cell_side_angstrom": 14.637, "positions_angstrom": {"Se": [[4.807, 13.03, 12.211], [2.113, 12.138, 6.634], [7.188, 2.685, 7.22], [14.479, 13.991, 12.67], [3.07, 1.444, 12.123], [1.394, 6.34, 10.616], [1.98, 14.508, 0.844], [14.548, 3.0, 4.352], [1.541, 4.654, 12.286], [12.242, 13.908, 9.623], [10.581, 1.464, 12.01], [3.966, 1.239, 0.859], [3.93, 3.987, 9.457], [10.594, 10.836, 2.064], [11.92, 10.076, 9.616], [11.599, 0.999, 5.41], [0.538, 4.625, 7.554], [0.171, 8.786, 7.667], [13.736, 2.711, 10.287], [7.102, 7.331, 4.429], [12.824, 10.393, 13.215], [3.845, 10.732, 9.561], [0.342, 11.434, 10.354], [2.373, 4.645, 1.368], [8.803, 7.856, 2.836], [4.154, 4.51, 4.889], [14.58, 13.549, 3.795], [0.334, 7.89, 1.189], [14.611, 6.54, 4.419], [9.381, 12.111, 12.401], [4.821, 0.385, 8.97], [11.781, 8.752, 5.91], [6.773, 11.041, 2.477], [9.376, 14.33, 2.317], [11.218, 5.207, 11.029], [7.564, 4.411, 10.021], [12.006, 4.025, 14.272], [8.661, 10.701, 5.394], [4.991, 0.414, 2.76], [14.14, 8.583, 12.276], [3.536, 7.438, 7.839], [0.279, 9.924, 4.049], [7.83, 12.152, 14.254], [6.959, 1.251, 12.098], [10.366, 2.214, 8.542], [3.147, 11.794, 2.955], [5.609, 13.076, 5.574], [10.991, 3.831, 3.052], [9.114, 1.467, 0.741], [3.982, 7.487, 2.593], [7.894, 5.29, 5.249], [5.175, 7.309, 10.924], [0.536, 0.764, 7.286], [1.435, 0.178, 9.365], [7.036, 1.929, 4.927], [6.126, 4.275, 2.01], [3.188, 0.739, 4.283], [4.826, 9.72, 5.358], [11.702, 4.784, 6.185], [5.129, 4.473, 13.02], [1.698, 11.069, 13.964], [9.581, 6.828, 8.288], [3.071, 7.735, 13.672], [9.723, 10.629, 8.966], [13.173, 12.131, 6.772], [11.113, 13.038, 13.779], [8.59, 7.93, 11.466], [7.104, 0.687, 8.37], [6.82, 9.43, 8.197], [8.561, 4.213, 13.598], [5.806, 11.704, 10.566], [12.783, 1.066, 1.774]], "Si": [[13.929, 4.772, 5.667], [2.083, 13.817, 3.032], [3.485, 3.63, 11.656], [0.264, 11.829, 5.302], [8.746, 10.113, 3.175], [14.083, 2.658, 8.015], [1.106, 8.851, 13.893], [11.835, 1.474, 10.112], [11.951, 2.634, 6.972], [12.848, 9.976, 7.535], [14.03, 8.433, 5.541], [4.977, 0.492, 11.259], [6.526, 11.158, 4.771], [11.146, 2.545, 1.175], [14.62, 11.698, 12.605], [4.139, 5.218, 2.711], [9.19, 5.994, 10.372], [3.774, 11.741, 5.143], [10.557, 3.681, 12.579], [9.677, 12.585, 0.875], [2.395, 6.922, 1.058], [3.525, 6.231, 9.772], [6.294, 3.973, 4.259], [14.382, 13.636, 10.405], [6.995, 3.546, 12.067], [12.48, 2.242, 3.71], [4.879, 8.741, 9.189], [8.656, 8.641, 9.3]]}}, "run_times": ["melt and quench on a learned NEP in LAMMPS, and an anneal on PET-MAD-S 1.6, 6 runs (100 atoms): 852 to 1,388 s each on 4 vCPUs (AMD EPYC).", "r²SCAN+rVV10 relaxation in VASP, 6 runs (100 atoms): 338 to 1,317 s each on 16 vCPUs (AMD EPYC, Intel Xeon).", "r²SCAN response to a field in VASP, 4 runs (100 atoms): 1,826 to 3,487 s each on 16 vCPUs (AMD EPYC).", "r²SCAN+rVV10 force constants in VASP, 4 runs (100 atoms): 568 to 678 s each on 16 vCPUs (AMD EPYC).", "r²SCAN+rVV10 elastic constants in VASP, 6 runs (100 atoms): 761 to 1,669 s each on 16 vCPUs (AMD EPYC).", "HSE06 levels in VASP, 4 runs (100 atoms): 177 to 653 s each on 16 vCPUs (AMD EPYC).", "r²SCAN optical spectrum in VASP, 4 runs (100 atoms): 422 to 841 s each on 16 vCPUs (AMD EPYC, Intel Xeon)."]}